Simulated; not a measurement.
{"formula": "TiPd2Zn", "space_group": "Fm-3m", "property": "orbital make-up of the electronic states", "method": {"name": "r²SCAN, with Löwdin's projections of the states", "program": "our DFT code", "known_error": "In our tests on 61 crystals, our DFT code and VASP agreed within 0.05 eV on a centre and 1 point on a share nine times in ten, but another choice of orbitals often changes a share by 10 to 60% of itself, and typically moves a centre by 0.1 eV, or by 0.3 for an early metal's d and 0.7 for a metal's p."}, "notes": ["Our DFT code projects the states on free atoms' orbitals, made orthogonal by Löwdin's method, and our own script averages over energy, so counts and shares are approximate.", "A shell's centre is the mean energy of the middle 80% of its filled states, over all its element's atoms, and its marks are the means around their 10% and 90% points. Its count includes its share of the bonds, so a formally empty shell has one too.", "In our tests against measurement (in arXiv:1505.05245 and arXiv:2007.11150), r²SCAN put the d states of Zn and Cd 1.6 to 3.2 eV too high.", "Energies are from the Fermi level, and states are counted down to −12 eV, or −17 for Ti 3d and Zn 3d. A shell may have gaps between its marks, so its centre is a mean and needn't be a level. Weight in a distant band can pull a mark far out, and the centre too.", "Densities of states are of both spins, and are converged to about 5%, except beside narrow peaks and in dips. Those at the Fermi level are averaged over about 0.1 eV, so beside a steep edge they take in its tail.", "The rest of the states lies in shells that aren't named, such as most elements' outer s, or in no orbital, as between the atoms. Most metals' empty p shells aren't projected on, so their neighbours' counts and shares take in part of that weight."], "caution": "The crystal's structure or ground state is in some doubt; see the notes after the results.", "structure": {"cell": {"a": 6.174}, "sites": [["Ti", "4a", 0, 0, 0], ["Pd", "8c", 0.25, 0.25, 0.25], ["Zn", "4b", 0.5, 0.5, 0.5]], "relaxed_in": "r²SCAN", "starting_structure": "a calculated one from the Open Quantum Materials Database"}, "values": {"filled_shells": {"Ti 3d": {"electrons_per_atom": 2.8, "centre_eV": -2.37, "lower_mark_eV": -5.2, "upper_mark_eV": -0.2}, "Pd 4d": {"electrons_per_atom": 9.3, "centre_eV": -3.74, "lower_mark_eV": -5.3, "upper_mark_eV": -2.3}, "Zn 3d": {"electrons_per_atom": 10.0, "centre_eV": -7.37, "lower_mark_eV": -7.5, "upper_mark_eV": -6.7}}, "states_at_the_fermi_level_per_eV_per_atom": 0.66, "mean_states_per_eV_per_atom_in_ranges_from_the_fermi_level": {"−1.5 to 0 eV": 0.46, "−0.3 to 0 eV": 0.71, "0 to 0.3 eV": 0.74, "0 to 1.5 eV": 1.02}, "shares_at_the_fermi_level_percent": {"Ti 3d": 53, "Pd 4d": 23, "the rest": 24}, "states_at_the_fermi_level_per_eV_per_atom_of_its_element": {"Ti 3d": 1.4, "Pd 4d": 0.3, "Zn 3d": 0.007}}, "ground_state": {"method": "r²SCAN", "program": "our DFT code", "energy_above_hull_meV_per_atom": 35, "magnetic_order": "none"}, "notes_on_the_results": {"notes": ["Within 1.5 eV of the Fermi level the density of states, per eV and atom and averaged over about 0.1 eV, is highest (2.50) at +1.25 eV. It stays above half of that from +1.07 to +1.43 eV. Within 1.5 eV of the Fermi level it is lowest (0.17) at −0.85 eV.", "The remaining notes are on the crystal's structure and ground state.", "The crystal lies 35 meV per atom above another structure of this formula, one from Alexandria in space group I4/mmm."]}, "run_times": {"this_property": ["Our DFT code, r²SCAN single point with density of states (4 atoms, 10×10×10 k-mesh, 18×18×18 k-mesh for the density of states): 8 s on 4 vCPUs (AMD EPYC)."]}}